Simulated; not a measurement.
{"formula": "KSbSe2", "space_group": "P-1", "property": "relaxed structure and ground state", "method": {"name": "revPBE+D3", "program": "dft", "in_general": "The crystal is relaxed with density functional theory in a plane-wave PAW code, using revPBE+D3, with spin. That is revPBE, a GGA functional, with the D3(BJ) correction for dispersion forces. DFT starts from a learned potential's guess (PET-MAD or PET-OMat) where that lies near the starting structure, and from the starting structure too where the guess goes far. A few collinear magnetic orders are tried wherever a moment survives, and the relaxation keeps the starting symmetry unless such an order lowers it. All this is at 0 K, for perfectly ordered crystals, without zero-point energy, spin–orbit coupling or a Hubbard U."}, "structure": {"cell": {"a": 6.349, "b": 6.331, "c": 12.38, "alpha": 99.8, "beta": 99.83, "gamma": 102.92}, "sites": [["K", "2i", 0.0625, 0.3127, 0.1526], ["K", "2i", 0.4214, 0.7321, 0.5858], ["Sb", "2i", 0.0757, 0.2073, 0.6499], ["Sb", "2i", 0.4832, 0.766, 0.0838], ["Se", "2i", 0.0627, 0.2197, 0.407], ["Se", "2i", 0.0978, 0.2266, 0.8811], ["Se", "2i", 0.4712, 0.8122, 0.8598], ["Se", "2i", 0.502, 0.2619, 0.6782]], "relaxed_in": "revPBE+D3", "starting_structure": "a measured one from the Crystallography Open Database", "before_relaxation": {"space_group": "P-1", "cell": {"a": 6.445, "b": 6.45, "c": 12.481, "alpha": 99.25, "beta": 99.44, "gamma": 103.16}, "sites": [["K", "2i", 0.0637, 0.3241, 0.1536], ["K", "2i", 0.4159, 0.7264, 0.5868], ["Sb", "2i", 0.0792, 0.1955, 0.6512], ["Sb", "2i", 0.4912, 0.7759, 0.086], ["Se", "2i", 0.0631, 0.2142, 0.4057], ["Se", "2i", 0.1036, 0.2157, 0.8792], ["Se", "2i", 0.4758, 0.8173, 0.8646], ["Se", "2i", 0.4909, 0.2526, 0.6762]]}}, "values": {"volume_Å3_per_atom": 29.16, "density_g_per_cm3": 4.54, "formation_energy_eV_per_atom": -0.697, "band_gap_eV": 1.3, "least_direct_gap_eV": 1.38, "magnetic_order": "none"}, "measured": ["Measured at an unlisted temperature: a = 6.445 Å, b = 6.450 Å, c = 12.481 Å, α = 99.25°, β = 99.44° and γ = 103.16° (Zeitschrift für Naturforschung B 32, 1346, 1977; COD 7221206). The relaxed volume is 4.3% smaller. In the measured cell, the relaxed fractional coordinates put every atom within 0.09 Å of its measured place."], "notes_on_the_results": {"notes": ["Relaxed KSbSe₂: space group P-1, 16 atoms in the primitive cell, 29.16 Å³ per atom, 4.54 g/cm³", "Neighbours: K1 and K2 have 7 Se at 3.17 to 3.62 Å. Sb1 and Sb2 have 4 Se at 2.58 to 3.01 Å [SbSe₄, with angles of 88 to 178°]. Se1 and Se4 have 2 Sb (1 at 2.58 to 2.60 and 1 at 2.97 to 3.01 Å) and 4 K at 3.17 to 3.62 Å. Se2 and Se3 have 2 Sb at 2.58 to 2.83 Å (92° apart) and 3 K at 3.25 to 3.37 Å. The shortest Sb–Sb distance is 3.71 Å, K–K 3.75 Å and K–Sb 3.78 Å.", "Formation energy: −0.697 eV per atom, from bcc K (space group Im-3m), rhombohedral Sb (space group R-3m) and trigonal Se (space group P3_121).", "Magnetism: no moments survive from a start with parallel spins.", "Band gap (revPBE+D3): 1.30 eV, indirect, from the zone-boundary point k = (0.5, 0, 0) to a point near k = (−0.49, 0.13, 0.32). At their nearest, the two edges' k-points lie 0.24 Å⁻¹ apart. The least direct gap is 1.38 eV, at a point near k = (0.48, 0.04, −0.12). Here k is in the reciprocal axes of the conventional cell."]}, "run_times": {"this_calculation": ["revPBE+D3 single point (16 atoms, 24 k-points, spin-polarised): 15 s on 4 vCPUs (AMD EPYC).", "revPBE+D3 single point (16 atoms, 100 k-points): 8 s on 16 vCPUs (AMD EPYC).", "revPBE+D3 relaxation (16 atoms, 24 k-points, 9 steps): 15 s on 16 vCPUs (AMD EPYC).", "revPBE+D3 single point with band energies, 3 runs (16 atoms, 24 k-points): from 11 s (bands at 109 k-points) to 33 s (bands at 106 k-points) on 16 vCPUs, summing to 58 s.", "s-dftd3, D3 dispersion energies at several volumes (16 atoms): 1 s on 4 vCPUs (AMD EPYC).", "Together these used 23 vCPU-minutes."]}}